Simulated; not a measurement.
{"formula": "Ba2CuTeO6", "space_group": "P-1", "property": "the band gap as a Kohn–Sham gap plus an explicit derivative discontinuity", "method": {"name": "the GLLB-SC potential, starting from the crystal as relaxed in r²SCAN", "program": "GPAW 26.7.0", "run_in": "GLLB-SC", "in_general": "Kuisma and colleagues' potential (2010) models exact exchange, and jumps when an electron is added. It runs self-consistently on the ground state's structure, in any antiferromagnetic order, without spin–orbit coupling. Against measured gaps (Tran and Blaha's list, 2017), at measured cells, ours err by 0.35 eV without bias for 29 common s–p semiconductors. They average 0.8 eV too high for 19 wide-gap insulators, and 0.9 too low for four copper(I) compounds. GPAW gives the levels and the discontinuity, and our own scripts find the band edges. Any check in JDFTx uses pseudopotentials from an atomic solver of our own, since it can't read GPAW's files.", "caveats": ["GLLB-SC is erratic for antiferromagnets. In our tests Fe₂O₃'s gap lay 2.8 eV over the measured one, and those of MnO, Cr₂O₃, CoO and NiO 0.3 to 1.3 under."]}, "notes": ["GLLB-SC is erratic for antiferromagnets. In our tests Fe₂O₃'s gap lay 2.8 eV over the measured one, and those of MnO, Cr₂O₃, CoO and NiO 0.3 to 1.3 under. Where a second program found a gap too, that differed from GPAW's by up to 0.9 eV."], "values": {"band_gap_in_GLLB-SC_in_eV": 1.77, "excess_of_the_least_direct_gap_over_the_band_gap_in_GLLB-SC_in_eV": 0.05}, "structure": {"cell": {"a": 5.722, "b": 5.878, "c": 10.138, "alpha": 74.19, "beta": 88.72, "gamma": 61.06}, "sites": [["Ba", "2i", 0.1278, 0.7388, 0.3772], ["Ba", "2i", 0.2929, 0.4345, 0.8517], ["Cu", "2i", 0.3962, 0.1837, 0.2152], ["Te", "1a", 0, 0, 0], ["Te", "1f", 0.5, 0, 0.5], ["O", "2i", 0.1547, 0.6386, 0.1251], ["O", "2i", 0.1622, 0.0957, 0.1268], ["O", "2i", 0.1665, 0.1998, 0.3757], ["O", "2i", 0.328, 0.8826, 0.9105], ["O", "2i", 0.3709, 0.2756, 0.5931], ["O", "2i", 0.3798, 0.7963, 0.6418]], "relaxed_in": "r²SCAN", "starting_structure": "a calculated one from the Open Quantum Materials Database"}, "notes_on_the_results": {"notes": ["Band gap in GLLB-SC, by GPAW, on the structure and in the magnetic order that r²SCAN gave: 1.77 eV, indirect. The least direct gap is 1.81 eV. That is in the zone of the magnetic cell, which is twice as large as the crystal's primitive cell and folds its bands. It began from free atoms with the ground state's moments, so a shell that has a choice of orbitals may have filled others than the ground state's.", "The Kohn–Sham levels lie 1.29 eV apart, and the derivative discontinuity raises the empty ones by 0.47 eV.", "Band gap in r²SCAN itself, by our DFT code in the ground state: 1.19 eV, indirect.", "Moments within atomic spheres in GLLB-SC: Cu 0.59 μB (r²SCAN has 0.64)."], "on_the_method": {"caveats": ["The least direct gap is 1.81 eV. That is in the zone of the magnetic cell, which is twice as large as the crystal's primitive cell and folds its bands. It began from free atoms with the ground state's moments, so a shell that has a choice of orbitals may have filled others than the ground state's."]}}, "run_times": {"this_calculation": ["GPAW, GLLB-SC ground state and band-edge search (40 atoms, 16 k-points, spin-polarised): 71 min on 16 vCPUs (AMD EPYC)."]}}